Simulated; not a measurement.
{"formula": "GaS", "space_group": "P6_3/mmc", "property": "point defect", "of": {"defect": "As on S's site"}, "method": {"name": "HSE06 supercell at one k-point, with the atoms held where r²SCAN+rVV10 left them after a search in PBEsol, and corrected for its size", "program": "VASP 6.6.1, with our DFT code for the band gap and the permittivities, and pydefect 0.10.1 for the correction", "known_error": "Only two deep acceptors' levels were checked, which were 0.06 and 0.13 eV deeper than measured."}, "notes": ["Charges from +1 to −1 were calculated, in a supercell of 56 atoms whose images lie 9.5 Å apart. There, at one mean-value k-point, away from Γ, VASP relaxed eight defect structures with PBEsol, and then, with r²SCAN+rVV10, the best at each charge that the defect held. A relaxation stops, often at its first step in the second functional, once it is predicted to gain under 4 meV more in the first or 8 meV in the second, and that gain is counted. One that runs out of steps may have up to 50 meV left. The size correction (after Kumagai and Oba) uses a static permittivity of 5.3 to 9.4 by axis.", "Only the nearest neighbours are listed, so longer bonds may be left out.", "The remaining notes are on the crystal's structure and ground state.", "The gap in r²SCAN+rVV10 is typically 20 to 30% too narrow, by our tests."], "structure": {"cell": {"a": 3.579, "c": 15.566}, "sites": [["Ga", "4f", "1/3", "2/3", 0.1717], ["S", "4f", "1/3", "2/3", 0.6029]], "relaxed_in": "r²SCAN+rVV10", "starting_structure": "a measured one from the Crystallography Open Database"}, "values": {"host_band_gap_eV": 2.33, "stable_charges": [0, -1], "transition_levels": [{"charges": "0/-1", "above_valence_band_eV": 0.59, "below_conduction_band_eV": 1.75}]}, "ground_state": {"method": "r²SCAN+rVV10", "program": "our DFT code", "energy_above_hull_meV_per_atom": 0, "magnetic_order": "none"}, "notes_on_the_results": {"notes": ["VASP then ran HSE06 on three of the defect's structures and on the perfect cell, with the atoms held. Those are the states that were stable in r²SCAN or might become so, and the hybrid hasn't tested any other charge. The valence-band top is the perfect cell's highest level, moved by r²SCAN's step from its k-point to the true top, and the gap of 2.3 eV is HSE06's by our DFT code.", "As the Fermi level rises through the gap, the defect's charge goes from 0 to −1. (0/−1) lies 0.59 eV above the valence-band top and 1.75 eV below the conduction-band bottom. No positive state was found to be stable in the gap (though the crossing (+1/0) lies only 0.17 eV inside the valence band).", "Counting from the valence-band top, the study from r²SCAN+rVV10's energies, in the same gap, has (0/−1) at 0.55 eV.", "At a charge of −1, it has 3 Ga at 2.39 Å, where S had 3 Ga at 2.33 Å, and lies 0.3 Å off the site. At a charge of 0, with one unpaired electron and 46% of the atoms' spin on one As, it has 3 Ga at 2.38 Å, where S had 3 Ga at 2.33 Å."]}, "run_times": {"this_property": ["Our DFT code, r²SCAN single point, 2 runs (8 atoms): 5 s (98 k-points) and 7 s (363 k-points) on 4 vCPUs (AMD EPYC).", "Our DFT code, r²SCAN single point with band energies, 3 runs (8 atoms): from 6 s (98 k-points, bands at 8 k-points) to 8 s (98 k-points, bands at 53 k-points) on 4 vCPUs (AMD EPYC), summing to 21 s.", "Our DFT code, HSE06 single point with band energies (8 atoms, 98 k-points, bands at 2 k-points): 27 s on 16 vCPUs (AMD EPYC).", "Our DFT code, r²SCAN DFPT Γ-point phonons, permittivity and Born charges with their ground state (8 atoms, 128 k-points, further k-points of its own for the field's response): 23 s on 16 vCPUs (AMD EPYC).", "pydefect, finite-size charge corrections, 9 runs: 2 s each on 4 vCPUs (AMD EPYC), summing to 18 s.", "Its runs, timed or not, include those on the perfect crystal, and the semilocal search for the defect's structures."]}}